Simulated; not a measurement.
{"formula": "CsInAl2Br8", "space_group": "R-3", "property": "electric field gradients and quadrupole couplings", "method": {"name": "r²SCAN+rVV10", "program": "dft", "known_error": "In our tests on 74 crystals, 83 quadrupole couplings of various elements lay typically 10% from the measured ones, and within 25% four times in five, though small ones can be far off."}, "notes": ["The gradients are for atoms at rest. Vzz is the tensor's principal value of largest size. A coupling is the size of eQVzz/h, for the isotope's tabulated quadrupole moment Q (Stone, IAEA, INDC(NDS)-0833, 2021). A site's number counts its element's sites in the structure's order.", "Spin–orbit coupling is left out, which can move the gradients at and beside In. In our tests it moved some heavy elements' by next to nothing, and Bi's in Bi₂Se₃ by over half.", "The remaining notes are on the crystal's structure and ground state.", "The gap of a halide in r²SCAN+rVV10 is typically 25 to 35% too narrow, by our tests."], "values": {"sites": {"Cs": {"Vzz_1e21_V_per_m2": -3.27, "asymmetry": 0.0, "isotope": "133Cs", "quadrupole_coupling_size_MHz": 0.271, "highest_NQR_line_MHz": 0.058}, "In": {"Vzz_1e21_V_per_m2": -0.012, "asymmetry": 0.0, "isotope": "115In", "quadrupole_coupling_size_MHz": 0.224, "highest_NQR_line_MHz": 0.037}, "Al": {"Vzz_1e21_V_per_m2": -0.25, "asymmetry": 0.0, "isotope": "27Al", "quadrupole_coupling_size_MHz": 0.873, "highest_NQR_line_MHz": 0.262}, "Br1": {"Vzz_1e21_V_per_m2": 26.9, "asymmetry": 0.0, "Vzz_axis": "along c (towards a neighbouring Al)", "isotope": "79Br", "quadrupole_coupling_size_MHz": 201, "highest_NQR_line_MHz": 100}, "Br2": {"Vzz_1e21_V_per_m2": 25.9, "asymmetry": 0.3, "Vzz_axis": "towards a neighbouring Al", "isotope": "79Br", "quadrupole_coupling_size_MHz": 193, "highest_NQR_line_MHz": 97.9}}}, "structure": {"cell": {"a": 7.019, "c": 29.383}, "sites": [["Cs", "3a", 0, 0, 0], ["In", "3b", 0, 0, 0.5], ["Al", "6c", 0, 0, 0.2563], ["Br", "6c", 0, 0, 0.3347], ["Br", "18f", -0.0009, 0.3878, 0.437]], "relaxed_in": "r²SCAN+rVV10", "starting_structure": "a calculated one from the Alexandria database"}, "ground_state": {"method": "r²SCAN+rVV10", "program": "dft", "energy_above_hull_meV_per_atom": 8, "magnetic_order": "none"}, "notes_on_the_results": {"notes": ["By Löwdin's projections, Br1's p orbital along the axis of Vzz holds 1.63 electrons, and the two across it 1.87 each on average; Br2's p orbital along the axis of Vzz holds 1.62 electrons, and the two across it 1.87 each on average. These counts move charge from anions to cations, so they compare only between sites with like neighbours, and to about 0.03 electron. In our tests such counts followed large changes of a gradient, but not always those of about 10%."]}, "run_times": {"this_property": ["r²SCAN+rVV10 single point with electric field gradients (12 atoms, 81 k-points): 36 s on 4 vCPUs (Intel Xeon).", "r²SCAN+rVV10 single point (12 atoms, 81 k-points): 40 s on 4 vCPUs (Intel Xeon).", "Together these used 5.1 vCPU-minutes."]}}